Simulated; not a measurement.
{"formula": "ZnN4H8Te", "space_group": "P2_1", "property": "surface energy and band edges", "of": {"face": "(1 1 0)", "terminations": ["Zn, with Te at 0.11 Å beneath it as cut", "NH, with N at 0.55 Å beneath it as cut"]}, "method": {"name": "r²SCAN+rVV10 on a slab", "program": "dft"}, "notes": ["The slab's two sides differ, so its energy and stress are their means, and any pair of numbers is in the order of the terminations.", "The slab is bare and stoichiometric. A learned potential (PET-OMat) chose its cut and starting positions, from which r²SCAN+rVV10 relaxed it, with its middle held.", "The values leave out spin–orbit coupling.", "The remaining notes are on the crystal's structure and ground state.", "The gap in r²SCAN+rVV10 is typically 20 to 30% too narrow, by our tests."], "caution": "Some of these results are doubtful; see the notes after them.", "structure": {"cell": {"a": 7.144, "b": 11.327, "c": 7.298, "beta": 101.58}, "sites": [["Zn", "2a", 0.063, 0, 0.1004], ["Zn", "2a", 0.4079, 0.4274, 0.6722], ["N", "2a", 0.1104, 0.5709, 0.4259], ["N", "2a", 0.1547, 0.1731, 0.075], ["N", "2a", 0.1618, 0.9413, 0.8679], ["N", "2a", 0.1688, 0.815, 0.8536], ["N", "2a", 0.2438, 0.2834, 0.5627], ["N", "2a", 0.2878, 0.1816, 0.6839], ["N", "2a", 0.3134, 0.5519, 0.4639], ["N", "2a", 0.3301, 0.211, 0.1972], ["H", "2a", 0.0481, 0.2274, 0.1036], ["H", "2a", 0.0691, 0.9731, 0.7516], ["H", "2a", 0.0694, 0.5701, 0.5521], ["H", "2a", 0.0853, 0.6541, 0.3714], ["H", "2a", 0.1022, 0.3022, 0.5527], ["H", "2a", 0.1652, 0.1873, 0.9382], ["H", "2a", 0.268, 0.2628, 0.431], ["H", "2a", 0.2369, 0.7935, 0.7478], ["H", "2a", 0.2503, 0.7845, 0.9755], ["H", "2a", 0.2774, 0.1073, 0.6023], ["H", "2a", 0.294, 0.9767, 0.8685], ["H", "2a", 0.3474, 0.5243, 0.3408], ["H", "2a", 0.3677, 0.2902, 0.146], ["H", "2a", 0.3835, 0.6304, 0.4963], ["H", "2a", 0.4281, 0.1883, 0.7482], ["H", "2a", 0.433, 0.1518, 0.1796], ["Te", "2a", 0.2525, 0.8809, 0.3772], ["Te", "2a", 0.3103, 0.5063, 0.9701]], "relaxed_in": "r²SCAN+rVV10", "starting_structure": "a measured one from the Crystallography Open Database", "slab": {"atoms": 168, "thickness_A": 17.9, "surface_cell": {"a": 7.3, "b": 13.39, "gamma": 83.9}}}, "values": {"mean_surface_energy_J_per_m2": null, "ionisation_energy_eV": null, "electron_affinity_eV": null}, "ground_state": {"method": "r²SCAN+rVV10", "program": "dft", "energy_above_hull_meV_per_atom": 157, "magnetic_order": "none"}, "notes_on_the_results": {"notes": ["More than 3.5 Å below the face, neighbouring atoms move 0.5 Å against each other as the slab relaxes, so it may no longer be a piece of this crystal. So its figures are unreliable, and none is given as a value.", "The cut breaks 2.1 N–N (1.44 Å), 2.1 Zn–Te (2.58 to 2.61 Å) and 1.0 Zn–N (2.08 Å) bonds per nm², besides 1.0 H···N (1.92 Å) hydrogen bonds, for the two new faces together.", "The remaining notes are on the crystal's structure and ground state.", "Learned potentials relaxed some other structures of this formula and put them higher, and DFT didn't calculate them, so one may still be lower."], "on_the_method": {"known_error": "None applies, since it gives no value."}}, "run_times": {"this_property": ["The learned potential PET-OMat, first guess at the structure, which DFT may not use (56 atoms): 17 s on 4 vCPUs (Intel Xeon).", "The learned potential PET-OMat, screening and relaxations of candidate slabs, 6 runs: from 6.9 min (at most 128 atoms, 1 face) to 23 min (at most 200 atoms, 6 faces) on 16 vCPUs, summing to 71 min.", "r²SCAN+rVV10 single point, 21 runs: from 7 s (56 atoms, 3×3×3 k-mesh) to 6.9 min (112 atoms, 64 k-points, cell with vacuum) on 16 vCPUs, summing to 32 min.", "r²SCAN+rVV10 relaxation in a fixed cell, 5 runs (6 k-points, cell with vacuum): from 65 s (112 atoms, 12 steps) to 7.1 min (112 atoms, 32 steps) on 16 vCPUs, summing to 18 min.", "r²SCAN+rVV10 single point with band energies, 4 runs: from 10 s (56 atoms, 12 k-points, bands at 1 k-point) to 4.1 min (168 atoms, 12 k-points, bands at 17 k-points, cell with vacuum) on 16 vCPUs (Intel Xeon), summing to 8.2 min.", "HSE06 single point with band energies (56 atoms, 8 k-points, bands at 1 k-point): 47 s on 16 vCPUs (Intel Xeon).", "HSE06 single point (112 atoms, 4 k-points, cell with vacuum): 1.9 min on 16 vCPUs (AMD EPYC).", "Together these used 35 vCPU-hours.", "These runs were for 6 cuts of its faces together."]}}